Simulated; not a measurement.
{"formula": "Ba2BiInO6", "space_group": "Fm-3m", "property": "Seebeck coefficient against doping and temperature", "of": {"carriers": "electrons"}, "method": {"name": "Boltzmann equation at a constant relaxation time, on r²SCAN's bands with spin–orbit coupling", "program": "The DFT code and BoltzTraP2 26.3.1", "known_error": "In our tests on six undoped semimetals at 300 K, it had the wrong sign in four, and missed the measured coefficients by 9 to 177 μV/K. In later tests with the DFT code on ScAs and WSi₂, whose bands overlap by over 1 eV, it had the right signs, and missed their small coefficients by up to 7 μV/K. In our tests on 18 doped crystals with gaps under 1 eV in r²SCAN, it missed 76 measured coefficients by 24 μV/K in the median, and nine in ten by under 100."}, "notes": ["BoltzTraP2 interpolated the bands from 82 k-points that symmetry leaves distinct, and misses further points near the edges by about 2 meV.", "The undoped values hang on the gap, and the coefficient above all on the assumption that electrons and holes have the same relaxation time.", "Each mass is that of one parabolic band with as many electrons and the same conductivity or Seebeck coefficient. Those are of the electrons alone, and count the undoped crystal's own among them.", "While one sign of carrier conducts, the coefficient depends on how the relaxation time changes with energy, and not on its length. The second set of values has scattering in proportion to the density of states, which in doped crystals missed measurements by more, nearly always falling short, and sometimes had the wrong sign.", "Doping only moves the Fermi level in the static crystal's bands, which is crude at 10²¹ per cm³. Phonon drag and polarons are left out, and whether the crystal can be so doped or so heated isn't calculated.", "The remaining notes are on the crystal's structure and ground state.", "The ground state's two gaps alone don't show whether spin–orbit coupling has inverted the bands.", "The gap of an oxide of Zn, Cd, In or tetravalent Sn in r²SCAN is often half the real one."], "caution": "Some of these results are doubtful; see the notes after them.", "values": {"net_doping_per_cm3": [1e+18, 1e+19, 1e+20, 1e+21], "seebeck_coefficient_microvolt_per_K": {"300 K": [-132, -75, -23, null], "600 K": [-83, -90, -46, null], "900 K": [-74, -78, -66, null]}, "seebeck_coefficient_with_scattering_by_density_of_states_microvolt_per_K": {"300 K": [-110, -39, -7, null], "600 K": [-72, -59, -14, null], "900 K": [-58, -54, -24, null]}, "conductivity_over_relaxation_time_1e18_per_ohm_m_s": {"300 K": [0.51, 2.0, 13, null], "600 K": [2.5, 3.0, 13, null], "900 K": [5.4, 5.7, 13, null]}, "undoped_seebeck_coefficient_microvolt_per_K": {"300 K": -129, "600 K": -82, "900 K": -73}, "undoped_seebeck_coefficient_with_scattering_by_density_of_states_microvolt_per_K": {"300 K": -125, "600 K": -73, "900 K": -59}, "undoped_conductivity_over_relaxation_time_1e18_per_ohm_m_s": {"300 K": 0.42, "600 K": 2.4, "900 K": 5.3}, "undoped_carriers_of_each_sign_per_cm3": {"300 K": 1.7e+18, "600 K": 1.2e+19, "900 K": 3.2e+19}, "fermi_level_above_the_conduction_band_bottom_eV": {"300 K": [0.04, 0.13, 0.49, null], "600 K": [0.14, 0.17, 0.48, null], "900 K": [0.24, 0.25, 0.48, null]}, "conductivity_mass_in_electron_masses": {"300 K": [0.12, 0.14, 0.21, null], "600 K": [0.15, 0.16, 0.21, null], "900 K": [0.18, 0.18, 0.22, null]}, "seebeck_mass_in_electron_masses": {"300 K": [0.11, 0.12, 0.16, null], "600 K": [0.13, 0.13, 0.17, null], "900 K": [0.14, 0.14, 0.17, null]}, "highest_power_factor_over_relaxation_time_1e10_W_per_m_K2_s": {"300 K": 1.2, "600 K": 3.1, "900 K": 5.8}, "doping_at_that_power_factor_per_cm3": {"300 K": 5e+18, "600 K": 3e+19, "900 K": 9e+19}, "seebeck_coefficient_at_that_power_factor_microvolt_per_K": {"300 K": -102, "600 K": -75, "900 K": -69}, "gap_of_these_bands_eV": 0.11}, "structure": {"cell": {"a": 8.463}, "sites": [["Ba", "8c", 0.25, 0.25, 0.25], ["Bi", "4a", 0, 0, 0], ["In", "4b", 0.5, 0.5, 0.5], ["O", "24e", 0.247, 0, 0]], "relaxed_in": "r²SCAN", "starting_structure": "a calculated one from the Materials Cloud three-dimensional crystals database, as copied in the data set Massive Atomic Diversity"}, "ground_state": {"method": "r²SCAN", "program": "dft", "energy_above_hull_meV_per_atom": 0, "magnetic_order": "none"}, "notes_on_the_results": {"notes": ["The undoped crystal's own electrons and holes change the coefficient by 10 μV/K or more up to 10¹⁸ per cm³ at 300 K, up to 10¹⁹ at 600 K and up to 10¹⁹ at 900 K, and the second set's often at heavier doping and lower temperature too. Those values hang on the gap, and on giving electrons and holes the same relaxation time. r²SCAN usually makes a gap too narrow. HSE06 gives these bands a gap of 0.89 eV.", "The bands have a gap of 0.11 eV, against a gap of 0.08 eV without spin–orbit coupling. A narrow gap or an overlap can change much with the method, and these results with it.", "Within 0.3 eV of their bottom, the conduction bands have minima at Γ (one valley).", "A null Seebeck coefficient at one doping is where the Fermi level would lie over 0.5 eV beyond the gap, which wasn't calculated.", "The highest power factor is sought among the dopings of 10¹⁷ to 10²¹ per cm³ that give the coefficient the carriers' own sign, and leave the Fermi level within 0.5 eV of the gap. At 600 and 900 K its coefficient is under 100 μV/K in size, so the carriers' own conduction of heat would leave a poor thermoelectric."]}, "run_times": {"this_property": ["r²SCAN+SOC single point with band energies, 4 runs (10 atoms, 7×7×7 k-mesh): from 9 s (bands at 2 k-points) to 15 s (bands at 76 k-points) on 16 vCPUs (AMD EPYC), summing to 44 s.", "BoltzTraP2, band interpolation and Boltzmann transport (10 atoms, 12 bands, 82 irreducible k-points): 12 s on 4 vCPUs (Intel Xeon).", "BoltzTraP2, band interpolation and search for valleys (10 atoms, 12 bands, 82 irreducible k-points): 13 s on 4 vCPUs (Intel Xeon).", "Together these used 13 vCPU-minutes."]}}